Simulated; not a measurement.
{"formula": "Th(AsO4)F", "space_group": "C2/m", "property": "lattice thermal conductivity", "of": {"temperature_K": 300}, "method": {"name": "the phonons' Boltzmann equation with three-phonon, four-phonon and isotope scattering, and wave-like tunnelling between branches, on forces from r²SCAN", "program": "The DFT code, and phono3py 4.13, with our own scripts for the force constants, the four-phonon rates and the isotopes' scattering", "known_error": "In our test of r²SCAN near 300 K on 44 crystals that are bonded in three dimensions, it lay typically 13% above single crystals' measured values and 50% above polycrystals', and one in ten was off by a factor of 2. Our first tests had four-phonon rates from the quartic constants alone. With this record's method, on r²SCAN's or r²SCAN+rVV10's forces from the DFT code, 68 crystals' conductivities near 300 K lay a median of 12% above their measured values, and missed them by a factor of 1.3 on average. Most of those have no molecular ion."}, "notes": ["The crystal is taken as perfectly ordered, and any mixing of its elements on one kind of site, as in a solid solution, would usually lower the conductivity, and greatly if their masses differ widely.", "The conductivity is a mean over directions, for the perfect lattice as it is at 0 K, whether or not that survives to this temperature.", "The force constants were fitted to the forces in 100 randomly displaced supercells, with Born charges found by perturbation theory with r²SCAN.", "The strongest bonds set the cubic forces' share, which says little of a loosely held atom.", "The carriers' medians are weighted by the heat that each mode carries, and that of the free path needn't be the product of the other two. These medians follow whichever modes still carry the heat, so more scattering can raise them.", "Branches are counted from the lowest at each wavevector.", "The phonons' mesh has 630 wavevectors, and a listed mode's share of the heat is that of all its equivalent wavevectors together. The modes nearest Γ also stand for the longer waves that the mesh misses, so their shares, and those of the lowest frequencies, depend on the mesh. The four-phonon rates are sampled at random, so the lifetime and share of a mode that is scattered mostly that way can be far off.", "Tunnelling between branches is in the conductivity, and is left out of the shares of the heat and of the medians.", "Wavevectors q are in the reciprocal axes of the conventional cell.", "The vibrations are calculated without spin–orbit coupling, which can shift them with such heavy atoms.", "The remaining notes are on the crystal's structure and ground state.", "The gap in r²SCAN is typically 20 to 30% too narrow, by our tests."], "caution": "Some of these results are doubtful; see the notes after them.", "values": {"conductivity_W_per_m_K": null, "conductivity_by_axis_W_per_m_K": {"a": 3.6, "b": null, "c": null}, "principal_conductivities_W_per_m_K": null, "isotopically_pure_conductivity_W_per_m_K": null, "conductivity_in_100_nm_grains_W_per_m_K": 2.7, "conductivity_by_axis_within_one_100_nm_grain_W_per_m_K": {"a": 2.7, "b": null, "c": null}, "frequency_below_which_heat_is_carried_in_100_nm_grains_cm-1": {"50%": 55, "90%": 241}, "percent_of_heat_by_the_lowest_three_branches_in_100_nm_grains": 62, "lattice_thermal_diffusivity_mm2_per_s": null, "isochoric_heat_capacity_MJ_per_m3_K": 1.98, "heat_carriers": null, "frequency_below_which_heat_is_carried_cm-1": {"50%": 47, "90%": 157}, "percent_of_heat_by_frequency_cm-1": {"0 to 50": 56, "50 to 100": 27, "100 to 150": 7, "150 to 200": 2, "200 to 250": 0, "250 to 300": 0, "300 to 350": 1, "350 to 400": 1, "over 400": 5}, "percent_of_heat_by_branch": {"1": 31, "2": 30, "3": 9, "4": 7, "5": 4, "6": 3, "7 to 42": 16}, "modes_that_carry_the_most_heat": [{"branch": 2, "at": "q = (0, 1/7, 1/9)", "equivalent_wavevectors": 4, "frequency_cm-1": 29, "speed_km_per_s": 3.9, "lifetime_ps": 32, "percent_of_heat": 2.7}, {"branch": 2, "at": "q = (1/5, 0, 0)", "equivalent_wavevectors": 2, "frequency_cm-1": 18, "speed_km_per_s": 2.4, "lifetime_ps": 81, "percent_of_heat": 1.7}, {"branch": 3, "at": "q = (0, 0, 1/9)", "equivalent_wavevectors": 2, "frequency_cm-1": 30, "speed_km_per_s": 5.2, "lifetime_ps": 22, "percent_of_heat": 1.6}, {"branch": 2, "at": "q = (0, 0, 1/9)", "equivalent_wavevectors": 2, "frequency_cm-1": 13, "speed_km_per_s": 2.5, "lifetime_ps": 90, "percent_of_heat": 1.5}, {"branch": 1, "at": "q = (1/5, 1/7, −1/9)", "equivalent_wavevectors": 4, "frequency_cm-1": 25, "speed_km_per_s": 2.7, "lifetime_ps": 35, "percent_of_heat": 1.4}, {"branch": 1, "at": "q = (0, 1/7, 1/9)", "equivalent_wavevectors": 4, "frequency_cm-1": 17, "speed_km_per_s": 2.3, "lifetime_ps": 49, "percent_of_heat": 1.4}, {"branch": 1, "at": "q = (0, 1/7, 0)", "equivalent_wavevectors": 2, "frequency_cm-1": 9, "speed_km_per_s": 1.3, "lifetime_ps": 240, "percent_of_heat": 1.3}, {"branch": 2, "at": "q = (1/5, 1/7, 0)", "equivalent_wavevectors": 4, "frequency_cm-1": 35, "speed_km_per_s": 3.5, "lifetime_ps": 19, "percent_of_heat": 1.3}], "heat_capacity_weighted_anharmonic_linewidth_percent_of_frequency": 2.5, "cubic_forces_at_classical_thermal_displacements_percent_of_harmonic": 15, "four_phonon_percent_of_heat_carrying_phonons_scattering": null, "tunnelling_percent_of_conductivity": null}, "structure": {"cell": {"a": 9.457, "b": 7.284, "c": 6.845, "beta": 106.53}, "sites": [["Th", "4i", 0.2185, 0, 0.1325], ["As", "4i", 0.3495, 0, 0.7198], ["O", "4i", 0.2488, 0, 0.4779], ["O", "4i", 0.47, 0, 0.2523], ["O", "8j", 0.1968, 0.3225, 0.1474], ["F", "4i", 0.0218, 0, 0.8296]], "relaxed_in": "r²SCAN", "starting_structure": "a calculated one from the Alexandria database"}, "ground_state": {"method": "r²SCAN", "program": "dft", "energy_above_hull_meV_per_atom": 0, "magnetic_order": "none"}, "notes_on_the_results": {"notes": ["The isotopes' scattering is by Tamura's formula, with each atom's density of modes from our own sum over 23,809 wavevectors, in place of phono3py's widths.", "The four-phonon rates are our own sum of the golden rule. Beside the quartic constants, their amplitude has the cubic ones in second order, which cancel much of the quartic term where stiff bonds swing.", "Resonances, which the three-phonon rates already count, are subtracted from the four-phonon ones, and a rate that then falls below zero is set to zero.", "The values along b and c aren't settled, since in the relaxation-time approximation they change by up to 36% between a coarser mesh of phonons and this one. That goes for the principal values too.", "The bulk crystal's mean conductivity isn't settled, since in the relaxation-time approximation it changes by 12% between a coarser mesh of phonons and this one. That goes for the figures that rest on it too, and the value in grains and the shares of the heat are only rough.", "The conductivity would be 25% higher without four-phonon scattering, and 1% lower in the relaxation-time approximation.", "Our own correction for the longest sound waves, which phono3py's mesh samples poorly, gives 10% of the conductivity.", "The grains' walls are taken to scatter every phonon. The conductivity in grains includes 0.24 W/(m K) of tunnelling, which was calculated again with the walls' scattering added to the modes' widths. The values by axis within one grain include tunnelling.", "Tunnelling isn't calculated again for the mean values without four-phonon scattering and with one isotope of each element, but is held at 0.24 W/(m K).", "By the fitted force constants, the lowest optical mode at Γ is 62 cm⁻¹, moving the atoms mostly along b, with 89% of its kinetic energy on F and 11% on O; and the lowest mode of the waves that double the cell, at q = (0, 0, 1/2), is 29 cm⁻¹, moving the atoms mostly along b, with 58% of its kinetic energy on Th, 20% on As and 19% on O. Under 40 cm⁻¹ the fit can be off by tens of cm⁻¹, and can hide a weak instability. A mode can be low because its atoms are heavy, so these shares needn't show which atom is held most loosely.", "A separate calculation of its harmonic spectrum, by frozen waves, found no imaginary mode at its own wavevectors."]}, "run_times": {"this_property": ["Drawing of randomly displaced supercells: 2 s on 4 vCPUs (AMD EPYC).", "r²SCAN single point, 56 runs: from 6 s (42 atoms, 12 k-points) to 33 s (70 atoms, 9 k-points) on 16 vCPUs, summing to 12 min.", "r²SCAN single point, 48 runs: from 19 s (42 atoms, 4 k-points) to 61 s (56 atoms, 4 k-points) on 4 vCPUs (Intel Xeon), summing to 33 min.", "r²SCAN DFPT permittivity and Born charges with their ground state (14 atoms, 48 k-points, further k-points of its own for the field's response): 17 s on 16 vCPUs (Intel Xeon).", "phono3py and our own script, phonon Boltzmann transport with three-phonon scattering and randomly sampled four-phonon processes, after a fit of force constants to given forces (14 atoms, 630 three-phonon q-points): 9.7 min on 16 vCPUs (AMD EPYC).", "Together these used 8.1 vCPU-hours."]}}